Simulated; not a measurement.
{"material": "amorphous Zr₆₃Zn₃₇ oxide", "family": "optical oxide films and glasses", "design": {"base": "Zr", "second": "Zn", "second_percent": 37, "third": null, "third_percent": 0, "fourth": null, "fourth_percent": 0}, "nominal_atomic_percent": {"O": 61.98, "Zn": 14.07, "Zr": 23.95}, "method": "One cell of this glass, which learned potentials quenched from the melt and DFT then relaxed. One cell's values scatter about the glass's. Springs kept the hot anions from pairing. So fast a quench leaves more disorder than a real glass has, and the composition may really crystallise or unmix. VASP then calculated the cells in r²SCAN+rVV10 at one k-point, without spin. A cell counts as relaxed if no force is over 0.15 eV/Å. A learned potential proposes how the ions follow a strain or a field, and directions in which it slides are pinned. That can leave one cell's modulus a fifth too high. The moduli are Voigt's averages, an upper bound. Neighbours are counted within 1.32 times the cation's usual distance to its three nearest anions, and their means are over the cations. The mean bond length averages each kind of bond's median. The formation energy is from the elements' crystals and molecules, whose runs had their own cutoff and k-meshes, with no correction. The electrons' responses are plain r²SCAN's. The spectrum is of independent electrons on a finer mesh, with the empty bands raised by HSE06's shift. Tauc's line is fitted where α is 30,000 to 200,000 per cm, and no gap is given where it ends well below the cells' lowest transitions. The index is at 633 nm, from ε∞ in a finite field, with that spectrum's dispersion.", "check_against_measurements": {"summary": "Against measurements on dense films and bulk glasses of oxides and oxynitrides, this method's mean error, and its root-mean-square error in a change, were: density 1% low and 5% (45 cases); Young's modulus 18% low and 21% (29 cases); index 1% high and 3% (34 cases); dielectric constant κ 3% low and 37% (76 cases); Tauc gap 13% low and 23% (31 cases, and 1 with no value). Over amorphous materials of all sorts, they were 1% high and 2% for 50 bond lengths, and 1% high and 13% for 53 coordination numbers. No formation energy or thermal conductivity was compared.", "properties": {"density": {"bar": "met", "least_change_taken_as_resolved": "12%"}, "Young's modulus": {"bar": "missed, with an error in a change of 21% (23% among films), against a bar of 11% and 64% for predicting no change", "least_change_taken_as_resolved": "26%"}, "refractive index": {"bar": "missed, with an error in a change of 4.1% among films, against a bar of 3.5% and 19% for predicting no change", "least_change_taken_as_resolved": "7%"}, "dielectric constant κ": {"bar": "missed, with an error in a change of 37% (45% among films), against a bar of 15% and 90% for predicting no change", "least_change_taken_as_resolved": "57%"}, "Tauc gap": {"bar": "missed, with an error in a change of 23%, against a bar of 9% and 39% for predicting no change", "least_change_taken_as_resolved": "26%"}, "mean bond length": {"bar": "missed, with an error in a change of 2.7% among films, against a bar of 2% and 22% for predicting no change", "least_change_taken_as_resolved": "4%"}, "mean coordination number": {"bar": "missed, with an error in a change of 13% (15% among films), against a bar of 10% and 69% for predicting no change", "least_change_taken_as_resolved": "17%"}}}, "known_limit": "In the comparison with measurements, five of nine films with much La or Zr had a calculated κ of 1.6 to 1.8 times the measured one, though two of LaLuO₃ had a third too little. So a rise in κ that comes from adding either may not be real.", "atoms_in_the_cell": {"O": 62, "Zn": 14, "Zr": 24}, "density_g_per_cm3": 5.44, "youngs_modulus_gpa": 124.584, "mean_coordination": 5.605, "mean_bond_length_angstrom": 2.081, "formation_energy_ev_per_atom": -3.052, "static_dielectric_constant": 20.947, "refractive_index": 2.125, "tauc_gap_ev": 5.098, "bulk_modulus_gpa": 115.33, "shear_modulus_gpa": 47.192, "electronic_dielectric_constant": 4.364, "hse06_gap_between_levels_at_gamma_ev": 4.906, "failures": [], "structure_from_the_learned_potential": {"cubic_cell_side_angstrom": 10.787, "positions_angstrom": {"O": [[1.446, 8.31, 7.342], [5.113, 9.992, 10.039], [1.722, 10.055, 5.197], [6.884, 6.231, 6.873], [6.001, 4.818, 2.305], [7.435, 0.319, 8.522], [8.774, 4.284, 2.436], [7.046, 7.751, 9.046], [0.494, 1.724, 5.331], [1.788, 7.745, 3.808], [7.13, 2.491, 3.173], [1.794, 7.485, 0.274], [0.803, 4.354, 0.38], [8.148, 1.141, 5.429], [3.444, 5.917, 2.087], [6.294, 5.032, 10.569], [2.202, 3.375, 6.551], [1.661, 10.058, 2.192], [5.384, 2.428, 1.123], [5.094, 1.607, 9.278], [7.122, 7.511, 1.157], [4.445, 6.976, 10.179], [8.011, 4.261, 5.039], [5.565, 4.0, 8.167], [2.152, 1.946, 9.177], [5.264, 10.679, 1.934], [1.536, 5.906, 8.709], [8.998, 3.883, 10.409], [8.051, 2.793, 7.842], [5.718, 2.554, 5.713], [9.484, 8.574, 8.826], [2.381, 5.316, 4.96], [3.005, 1.056, 0.593], [9.594, 9.173, 6.204], [4.232, 0.38, 4.362], [7.78, 1.843, 0.2], [10.512, 6.519, 2.644], [3.936, 6.39, 7.75], [4.016, 9.16, 8.006], [5.233, 7.579, 2.984], [10.446, 9.206, 3.716], [4.02, 3.16, 3.563], [4.202, 8.209, 5.322], [3.386, 4.097, 0.103], [10.634, 3.957, 4.235], [7.008, 8.709, 6.599], [7.971, 7.114, 4.228], [1.911, 1.855, 3.088], [10.34, 0.61, 8.022], [2.674, 0.517, 7.303], [10.504, 1.114, 0.01], [9.749, 1.049, 2.93], [10.159, 6.665, 5.735], [5.201, 5.693, 4.835], [1.872, 9.706, 9.662], [9.181, 5.702, 8.005], [10.7, 3.235, 8.49], [5.457, 0.137, 6.787], [7.644, 10.025, 0.7], [9.693, 6.469, 10.719], [6.855, 9.559, 4.108], [10.108, 9.119, 0.916]], "Zn": [[1.88, 2.761, 0.082], [8.005, 4.514, 6.994], [8.839, 0.111, 6.885], [6.409, 9.12, 2.266], [2.6, 5.203, 7.039], [10.115, 5.083, 1.336], [1.242, 0.022, 0.445], [8.668, 9.16, 4.323], [2.278, 5.658, 0.436], [4.151, 4.015, 1.852], [0.294, 9.599, 8.449], [6.26, 0.522, 4.837], [4.807, 3.431, 9.901], [9.246, 0.206, 1.243]], "Zr": [[6.124, 0.626, 0.269], [9.414, 5.699, 4.111], [0.727, 0.286, 3.74], [1.745, 3.365, 4.568], [2.699, 7.664, 9.024], [3.374, 0.277, 9.245], [5.952, 3.89, 4.285], [10.524, 5.098, 9.356], [3.889, 1.244, 2.525], [8.932, 2.481, 4.117], [8.606, 8.142, 10.679], [9.242, 2.052, 9.465], [1.127, 1.891, 7.433], [0.777, 8.168, 1.947], [7.351, 3.669, 1.092], [5.695, 5.983, 8.633], [3.484, 6.691, 3.964], [0.639, 8.282, 5.477], [6.105, 9.525, 8.281], [6.225, 2.023, 7.563], [3.632, 10.061, 5.984], [8.634, 7.546, 7.284], [5.424, 6.496, 1.173], [6.191, 7.529, 5.068]]}}, "structure_relaxed_by_dft": {"cubic_cell_side_angstrom": 10.773, "positions_angstrom": {"O": [[1.447, 8.292, 7.324], [5.103, 9.974, 10.035], [1.722, 10.027, 5.181], [6.872, 6.23, 6.862], [5.983, 4.805, 2.304], [7.431, 0.307, 8.516], [8.733, 4.29, 2.451], [7.038, 7.742, 9.039], [0.504, 1.718, 5.324], [1.79, 7.73, 3.786], [7.119, 2.473, 3.178], [1.811, 7.481, 0.261], [0.787, 4.355, 0.384], [8.15, 1.143, 5.441], [3.449, 5.925, 2.061], [6.264, 5.007, 10.548], [2.205, 3.37, 6.54], [1.678, 10.027, 2.196], [5.374, 2.415, 1.129], [5.098, 1.604, 9.275], [7.121, 7.494, 1.153], [4.446, 6.973, 10.151], [7.993, 4.259, 5.038], [5.552, 3.99, 8.138], [2.169, 1.961, 9.158], [5.25, 10.651, 1.935], [1.54, 5.899, 8.719], [8.975, 3.891, 10.416], [8.041, 2.788, 7.849], [5.726, 2.534, 5.695], [9.463, 8.572, 8.802], [2.374, 5.309, 4.937], [3.002, 1.024, 0.576], [9.596, 9.159, 6.191], [4.219, 0.398, 4.359], [7.786, 1.821, 0.216], [10.491, 6.509, 2.64], [3.935, 6.387, 7.724], [4.014, 9.154, 7.991], [5.247, 7.558, 2.985], [10.43, 9.192, 3.704], [4.008, 3.159, 3.563], [4.191, 8.203, 5.305], [3.36, 4.061, 0.107], [10.615, 3.945, 4.224], [7.007, 8.7, 6.59], [7.983, 7.137, 4.253], [1.895, 1.857, 3.055], [10.318, 0.616, 8.034], [2.649, 0.508, 7.295], [10.528, 1.166, 0.029], [9.739, 1.055, 2.927], [10.165, 6.635, 5.737], [5.196, 5.684, 4.837], [1.869, 9.693, 9.642], [9.157, 5.694, 8.005], [10.683, 3.24, 8.489], [5.449, 0.139, 6.788], [7.644, 10.006, 0.707], [9.69, 6.481, 10.718], [6.834, 9.566, 4.11], [10.13, 9.143, 0.882]], "Zn": [[1.821, 2.732, 0.096], [7.988, 4.507, 6.993], [8.814, 0.096, 6.902], [6.408, 9.106, 2.27], [2.601, 5.2, 7.019], [10.076, 5.063, 1.338], [1.227, 10.759, 0.45], [8.652, 9.179, 4.326], [2.279, 5.64, 0.417], [4.126, 4.012, 1.85], [0.299, 9.587, 8.425], [6.251, 0.555, 4.815], [4.778, 3.43, 9.869], [9.241, 0.227, 1.243]], "Zr": [[6.116, 0.616, 0.276], [9.395, 5.687, 4.112], [0.729, 0.28, 3.731], [1.751, 3.365, 4.549], [2.7, 7.661, 9.02], [3.369, 0.283, 9.239], [5.941, 3.886, 4.275], [10.51, 5.101, 9.353], [3.877, 1.236, 2.507], [8.933, 2.476, 4.127], [8.596, 8.149, 10.66], [9.233, 2.051, 9.46], [1.12, 1.896, 7.423], [0.777, 8.143, 1.935], [7.332, 3.65, 1.097], [5.686, 5.972, 8.609], [3.49, 6.69, 3.948], [0.644, 8.258, 5.462], [6.09, 9.499, 8.273], [6.219, 2.012, 7.553], [3.625, 10.056, 5.974], [8.633, 7.532, 7.263], [5.421, 6.485, 1.158], [6.184, 7.526, 5.064]]}}, "run_times": ["melt and quench on the learned potential PET-MAD-S 1.6 (with VASP's single points, to correct its pressure), 6 runs (100 atoms): 4,101 to 4,735 s each on 4 vCPUs (Intel Xeon).", "r²SCAN+rVV10 relaxation in VASP, 6 runs (100 atoms): 552 to 2,035 s each on 16 vCPUs (AMD EPYC, Intel Xeon).", "r²SCAN response to a field in VASP, 4 runs (100 atoms): 1,118 to 2,393 s each on 16 vCPUs (AMD EPYC, Intel Xeon).", "r²SCAN+rVV10 force constants in VASP, 4 runs (100 atoms): 985 to 1,940 s each on 16 vCPUs (AMD EPYC, Intel Xeon).", "r²SCAN+rVV10 elastic constants in VASP, 6 runs (100 atoms): 1,798 to 3,273 s each on 16 vCPUs (AMD EPYC, Intel Xeon).", "HSE06 levels in VASP, 4 runs (100 atoms): 327 to 381 s each on 16 vCPUs (AMD EPYC).", "r²SCAN optical spectrum in VASP, 4 runs (100 atoms): 673 to 1,291 s each on 16 vCPUs (AMD EPYC, Intel Xeon)."]}